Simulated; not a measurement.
{"formula": "Cu3Au", "space_group": "Pm-3m", "property": "the elastic constants, and the bulk, shear and Young's moduli", "method": {"name": "small strains, starting from the crystal as relaxed in revPBE", "program": "our DFT code", "run_in": "revPBE", "as_run": ["Our DFT code strained the relaxed crystal, in revPBE."], "in_general": "The cell is strained slightly along each independent direction, its atoms are relaxed, and the elastic constants are read from the stresses, in the ground state's own method and magnetic order. The moduli are Hill's means for a dense polycrystal at 0 K. They say how a perfect crystal gives at first, and nothing of when it yields or breaks. Our DFT code, VASP or ABINIT gives the forces and stresses, and our own scripts fit the constants to them. Outside our DFT code they also relax the atoms, and they correct VASP's stress for its cutoff."}, "notes": ["Our DFT code strained the relaxed crystal, in revPBE."], "values": {"bulk_modulus_in_GPa": 129, "shear_modulus_in_GPa": 42, "Young's_modulus_in_GPa": 114}, "structure": {"cell": {"a": 3.81}, "sites": [["Cu", "3c", 0, 0.5, 0.5], ["Au", "1a", 0, 0, 0]], "relaxed_in": "revPBE", "starting_structure": "a measured one from the Crystallography Open Database"}, "notes_on_the_results": {"notes": ["Elastic constants in GPa (atoms relaxed under strains of about 2%): C₁₁ = 162, C₁₂ = 113, C₄₄ = 61.1.", "A polycrystal, by Hill's mean: bulk modulus 129 GPa, shear modulus 42.3 GPa, Young's modulus 114 GPa, Poisson's ratio 0.35."]}, "run_times": {"this_calculation": ["Our DFT code, revPBE relaxation in a fixed cell for the elastic constants, 2 runs (4 atoms, 19×19×19 k-mesh, 1 step): 8 s each on 16 vCPUs (AMD EPYC)."]}}